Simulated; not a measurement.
{"formula": "HfAu", "space_group": "P4/nmm", "property": "relaxed structure and ground state", "method": {"name": "revPBE", "program": "dft", "in_general": "The crystal is relaxed with density functional theory in a plane-wave PAW code, using revPBE, a GGA functional, with spin. DFT starts from a learned potential's guess (PET-MAD or PET-OMat) where that lies near the starting structure, and from the starting structure too where the guess goes far. A few collinear magnetic orders are tried wherever a moment survives, and the relaxation keeps the starting symmetry unless such an order lowers it. All this is at 0 K, for perfectly ordered crystals, without zero-point energy, spin–orbit coupling, a Hubbard U or long-range dispersion forces."}, "values": {"volume_Å3_per_atom": 20.0, "density_g_per_cm3": 15.59, "formation_energy_eV_per_atom": -0.533, "band_gap_eV": 0.0, "magnetic_order": "none"}, "structure": {"origin_choice": 2, "cell": {"a": 3.531, "c": 6.416}, "sites": [["Hf", "2c", 0.25, 0.25, 0.1475], ["Au", "2c", 0.25, 0.25, 0.6289]], "relaxed_in": "revPBE", "starting_structure": "a calculated one from the Materials Project", "before_relaxation": {"space_group": "P4/nmm", "origin_choice": 2, "cell": {"a": 3.484, "c": 6.321}, "sites": [["Hf", "2c", 0.25, 0.25, 0.1484], ["Au", "2c", 0.25, 0.25, 0.6286]]}}, "notes_on_the_results": {"notes": ["Relaxed HfAu: space group P4/nmm, 4 atoms in the primitive cell, 20.00 Å³ per atom, 15.59 g/cm³", "Neighbours: Hf has 6 Au (4 at 2.88, 1 at 3.09 and 1 at 3.33 Å) and 8 Hf (4 at 3.13 and 4 at 3.53 Å). Au has 6 Hf (4 at 2.88, 1 at 3.09 and 1 at 3.33 Å) and 4 Au at 2.99 Å.", "Formation energy: −0.533 eV per atom, from hcp Hf (space group P6_3/mmc) and fcc Au (space group Fm-3m).", "Magnetism: no moments. No lower state came from starting with parallel spins.", "Band gap (revPBE): none, so it is a metal. The density of states at the Fermi level, averaged over about 0.1 eV, is 0.51 per eV per atom."]}, "run_times": {"this_calculation": ["revPBE single point, 4 runs (4 atoms): from 5 s (384 k-points, light settings) to 11 s (384 k-points, spin-polarised, light settings) on 4 vCPUs, summing to 34 s.", "revPBE relaxation, 2 runs (4 atoms): 13 s (486 k-points, 7 steps) and 21 s (2,700 k-points, 5 steps) on 4 vCPUs.", "revPBE single point with band energies (4 atoms, 512 k-points, bands at 242 k-points): 17 s on 4 vCPUs (AMD EPYC).", "Together these used 5.7 vCPU-minutes."]}}